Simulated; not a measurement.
{"step": "Mo(CH3C(CH2)(CH3)N)((CH3)3CN)(N(CH3)2)2* → Mo((CH3)3CN)(N(CH3)2)2* + CH3C(CH2)(CH3)N*", "face": "Mo₅Si₃(110)", "about": "Part of a network of reactions for the thermal atomic layer deposition of Mo5Si3 on itself. The slab was cut from the crystal at rev-vdW-DF2's lattice (a = 9.661, c = 4.905 Å), and is 6.8 Å thick, with its lowest 39% of atoms held and Si outermost. In rev-vdW-DF2 it had the lowest surface energy of 18 endings of 3 low-index faces that aren't polar, each in its smallest cell, at chemical potentials midway between those of the film's equilibria with its two neighbouring solids. In rev-vdW-DF2's tests of this slab with Cl, CO and an adatom, a finer k-mesh than the energies' moved an energy of adsorption by up to 0.01 eV (0.7%), a wider cell (where the site was the same) by 0.010 eV (0.5%), and more held layers by 0.11 eV (5.8%), where the percentages are of those energies' mean size.", "method": "Plane-wave PAW DFT in our DFT code. rev-vdW-DF2 made the structures and vibrations, from starts that learned potentials proposed, and r²SCAN+rVV10, optB88-vdW and RPBE are single points on those structures. optB88-vdW is close kin to rev-vdW-DF2, so their agreement shows little, and RPBE has no dispersion, so it binds large fragments too weakly. A star marks what is adsorbed. Each fragment is alone in its cell on a clean face, where a film that grows is crowded and rough. Energies are electronic, with no zero-point energy unless they say so. The slab is Mo50Si40, with its lowest 35 atoms held, in a cell of 1.68 nm² by 25 Å, with a dipole correction. Its k-mesh is 2×2 shifted for structures and 3×3 shifted for energies, which are extrapolated from a Gaussian smearing of 0.2 eV. Each energy had a search for lower electronic states. rev-vdW-DF2's also tested for a magnet, and the other methods have spin only where it found one. Wavenumbers are with the slab held still, so by the reduced mass the stretch of a bond to one of its atoms is too low, by up to about half where that atom is much the lighter. Reactants and products are each at their lowest found, and apart, from runs that aren't among those timed here. Atoms count as bonded within 1.22 times the sum of their covalent radii plus 0.1 Å, and hollows of different stacking aren't told apart.", "search": "The learned potential PET-MAD began 18 scans and 40 guesses with the bonds half made, and refined the lowest, which it also tried at 24 other places. Another learned potential climbed from 32 copies of the lowest tops. DFT tried 2 of the lowest paths, and a lower one may exist. Moves between sites and conformers are taken to be faster than the step. One calculator jumped between all these structures, which is the likely cause of any warning on its trajectory's energy.", "known_errors": ["Against 15 barriers of small molecules on Ru, Rh, Ir and NiAl, derived from measurements (three are those of functionals that match molecular beams, one of them RPBE), the mean absolute error was 0.41 eV (46% of the mean size) in rev-vdW-DF2, 0.50 (55%) in r²SCAN+rVV10, 0.35 (39%) in optB88-vdW and 0.16 (18%) in RPBE. On average rev-vdW-DF2 put the 7 from the gas 0.56 eV (77%) too low, the 5 splittings on the surface 0.29 eV (31%) too low and the 3 recombinations 0.28 eV (22%) too high. In rev-vdW-DF2, 29 differences between them of over 0.2 eV (0.87 on average) were 58% off, and 86% had the right sign. So rev-vdW-DF2 missed our pass mark (0.2 eV and 25%, with differences under 50% off and 85% right in sign). RPBE met it. Trends between faces are barely tested. No measured case had a halogen, a precursor or a large ligand, or was on Mo or a silicide.", "In all 26 whole reactions that were checked against tabulated enthalpies (of metal halides, carbonyls and RuO₄), all four methods put the way from the gaseous precursor to the film too far uphill, by a mean 1.6 to 1.9 eV a molecule (47% to 57% of the mean size). Their spread doesn't show this error, and how it's shared among the steps is unknown.", "A random 162 steps were searched again on PET-MAD alone, about three times as hard and from another seed. In rev-vdW-DF2 its top was over 0.1 eV lower (about 14% of a typical barrier) in 24, and that much higher in 11. Only 10 of the lower ones were converged saddles that lead to the products, and those were at most 0.5 eV lower.", "As a test of the program alone, VASP made r²SCAN+rVV10 single points on the same structures for 1099 steps of smaller fragments without spin. Its barriers differed from our DFT code's by a mean 0.004 eV (0.6% of their mean size), and by at most 0.03."], "outcome": "The top is a saddle that was converged on DFT's forces, with a negative curvature along its mode. DFT relaxations from its two sides gave the structures before and after it. Those could stop at 0.05 eV/Å, so either may be a shelf and no true minimum.", "top_above_the_reactants_eV": {"rev-vdW-DF2": 1.22, "r²SCAN+rVV10": 1.14, "optB88-vdW": 0.99, "RPBE": 0.07, "range": "1.15 eV, 135% of their mean size (0.23 eV without RPBE)"}, "reaction_energy_eV": {"rev-vdW-DF2": -1.21, "r²SCAN+rVV10": -1.22, "optB88-vdW": -1.23, "RPBE": -1.46, "range": "0.25 eV, 20% of their mean size (0.02 eV without RPBE)", "signs": "agree"}, "rates": {"about": "By transition-state theory, at kT/h over the highest in free energy of the top and the two sides, with no tunnelling, diffusion or count of equivalent paths. Where two fragments meet, a constant is per site, and is to be multiplied by both coverages. The adsorbate's atoms vibrate harmonically on a rigid slab, with imaginary modes and those under 50 cm⁻¹ raised to that, which understates the entropy of what is loosely bound.", "°C": [200, 300, 400], "forward": {"rev-vdW-DF2_zero_point_change_to_the_top_eV": -0.07, "rev-vdW-DF2_prefactor_over_the_top_at_300_°C_per_s": "1.0e+15", "log10_rate_constant_per_s": {"rev-vdW-DF2": [2.6, 4.9, 6.5], "r²SCAN+rVV10": [3.4, 5.5, 7.0], "optB88-vdW": [5.0, 6.8, 8.2], "RPBE": [13.0, 13.1, 13.1], "range": [10.4, 8.2, 6.6], "range_without_RPBE": [2.4, 1.9, 1.7]}}, "backward": {"rev-vdW-DF2_zero_point_change_to_the_top_eV": -0.03, "rev-vdW-DF2_prefactor_over_the_top_at_300_°C_per_s": "1.9e+14", "log10_rate_constant_per_s": {"rev-vdW-DF2": [-11.4, -6.9, -3.7], "r²SCAN+rVV10": [-10.6, -6.2, -3.1], "optB88-vdW": [-9.2, -5.0, -2.1], "RPBE": [-3.7, -0.9, 1.1], "range": [7.7, 6.0, 4.8], "range_without_RPBE": [2.2, 1.9, 1.6]}}}, "in_rev-vdW-DF2": {"apart": {"Mo(CH3C(CH2)(CH3)N)((CH3)3CN)(N(CH3)2)2*": "Mo to 2 Mo and 3 Si; C to 1 Si; N to 1 Mo and 1 Si; N to 1 Si; C to 1 Mo; H to 1 Mo; N to 1 Mo", "Mo((CH3)3CN)(N(CH3)2)2*": "Mo to 3 Mo and 3 Si; N to 2 Mo; N to 1 Si", "CH3C(CH2)(CH3)N*": "C to 1 Si; N to 2 Mo and 1 Si"}, "along_the_path": {"before": {"eV_against_the_top_on_the_structures_mesh": -1.14, "parting_Mo1–N14_Å": 2.01, "bonded": "Mo to 2 Si; C to 1 Si; N to 1 Si (×2)"}, "top": {"eV_against_the_top_on_the_structures_mesh": 0.0, "parting_Mo1–N14_Å": 2.93, "bonded": "Mo to 1 Si; C to 1 Si; N to 1 Si (×2)"}, "after": {"eV_against_the_top_on_the_structures_mesh": -0.75, "parting_Mo1–N14_Å": 4.38, "bonded": "Mo to 2 Si; C to 1 Si; N to 1 Mo and 1 Si; N to 1 Si"}}, "at_the_top": {"bonds_to_the_slab_Å": {"Mo1–Si(s)": [2.41], "C2–Si(s)": [1.91], "N14–Si(s)": [1.73], "N42–Si(s)": [1.93]}, "own_bonds_Å": {"C2–C5": 1.54, "C5–C6": 1.53, "C5–C10": 1.54, "C5–N14": 1.48, "C15–C19": 1.54, "C19–C20": 1.54, "C19–C24": 1.54, "Mo1–N28": 1.75, "C19–N28": 1.46, "Mo1–N33": 1.98, "C29–N33": 1.45, "N33–C34": 1.46, "Mo1–N42": 2.22, "C38–N42": 1.49, "N42–C43": 1.48}, "bader_charge_e": -1.9, "bader_charges_e": {"Mo1": 1.5, "C2": -0.64, "C5": 0.36, "C6": 0.01, "C10": 0.03, "N14": -1.49, "C15": 0.03, "C19": 0.38, "C20": 0.02, "C24": 0.02, "N28": -1.0, "C29": 0.34, "N33": -1.08, "C34": 0.31, "C38": 0.28, "N42": -1.29, "C43": 0.29}, "work_function_eV": {"clean": 4.94, "with_it": 3.56}, "moment_of_the_cell_μB": 0.68, "largest_move_of_a_slab_atom_Å": 0.14, "wavenumbers_cm-1": "150i 46 61 61 82 85 86 91 102 109 114 123 129 151 165 170 205 208 212 218 223 224 236 255 258 269 275 276 289 292 299 317 323 332 348 351 356 363 443 452 463 465 481 495 537 583 591 626 716 791 799 874 893 899 901 916 928 929 955 973 994 1003 1006 1031 1036 1048 1065 1085 1096 1098 1101 1132 1137 1150 1168 1178 1186 1190 1194 1206 1228 1332 1334 1334 1352 1364 1377 1379 1384 1400 1406 1408 1410 1411 1417 1418 1421 1423 1424 1427 1429 1434 1436 1438 1439 1441 1446 1452 1457 2858 2868 2899 2900 2905 2906 2908 2920 2929 2934 2935 2942 2960 2963 2973 2979 2980 2993 2998 3004 3009 3012 3014 3017 3018 3021 3031 3042 3052", "structure_Å": "Mo1 0.00 0.00 2.20; C2 -4.51 -1.90 1.94; H3 -4.71 -0.85 2.24; H4 -5.29 -2.51 2.43; C5 -3.09 -2.32 2.34; C6 -3.01 -3.85 2.44; H7 -3.34 -4.32 1.50; H8 -1.97 -4.17 2.61; H9 -3.64 -4.22 3.25; C10 -2.77 -1.75 3.73; H11 -3.46 -2.18 4.48; H12 -2.88 -0.66 3.74; H13 -1.74 -2.01 4.03; N14 -2.12 -1.82 1.34; C15 1.53 -2.13 4.72; H16 0.45 -2.15 4.97; H17 1.94 -1.15 5.01; H18 2.03 -2.91 5.31; C19 1.74 -2.39 3.22; C20 3.24 -2.39 2.91; H21 3.74 -1.49 3.31; H22 3.41 -2.43 1.82; H23 3.72 -3.28 3.36; C24 1.11 -3.74 2.83; H25 1.60 -4.56 3.38; H26 1.22 -3.92 1.76; H27 0.03 -3.73 3.07; N28 1.08 -1.36 2.43; C29 -0.88 0.89 4.96; H30 -0.62 1.89 5.37; H31 -1.79 0.54 5.48; H32 -0.06 0.20 5.19; N33 -1.10 0.97 3.53; C34 -2.14 1.92 3.18; H35 -2.27 2.00 2.09; H36 -3.12 1.61 3.61; H37 -1.91 2.93 3.58; C38 1.03 2.91 2.45; H39 1.77 3.70 2.23; H40 0.09 3.18 1.94; H41 0.85 2.87 3.54; N42 1.53 1.60 1.97; C43 2.77 1.27 2.71; H44 3.48 2.12 2.65; H45 3.23 0.38 2.28; H46 2.53 1.09 3.77; Si(s) -0.36 0.43 -0.14; Si(s) -4.75 -1.94 0.04; Si(s) -2.44 -0.72 0.05; Si(s) 1.82 1.64 0.06"}}, "notes": ["Whatever has over nine atoms other than H is in a wider cell than the rest. Each energy is taken against its own cell's clean slab."], "run_times": ["a search for a fragment's poses with the learned potential PET-MAD (136 atoms): 2,132 s on 16 vCPUs (Intel Xeon).", "a search for a step's saddles with the learned potential PET-MAD (136 atoms): 3,257 s on 16 vCPUs (Intel Xeon).", "rev-vdW-DF2 search for a saddle and its ends in our DFT code, with the learned potential PET-MAD choosing the steps (136 atoms): 5,572 s on 16 vCPUs (Intel Xeon).", "rev-vdW-DF2 relaxation of a slab in our DFT code (90 atoms): 49 s on 16 vCPUs (AMD EPYC).", "rev-vdW-DF2 single point on a slab in our DFT code, with a search for lower electronic states, 2 runs (90 atoms): 79 to 846 s each on 16 vCPUs (AMD EPYC, Intel Xeon).", "r²SCAN+rVV10 single point on a slab in our DFT code, with a search for lower electronic states (90 atoms): 182 s on 16 vCPUs (AMD EPYC).", "optB88-vdW single point on a slab in our DFT code, with a search for lower electronic states (90 atoms): 248 s on 16 vCPUs (Intel Xeon).", "RPBE single point on a slab in our DFT code, with a search for lower electronic states (90 atoms): 86 s on 16 vCPUs (AMD EPYC).", "searches for saddles and their ends with a learned potential, and not DFT (136 atoms): 28 s on one shared H100.", "rev-vdW-DF2 single point on a slab in our DFT code, with a search for lower electronic states (136 atoms): 403 s on 32 vCPUs (AMD EPYC).", "r²SCAN+rVV10 single point on a slab in our DFT code, with a search for lower electronic states (136 atoms): 615 s on 32 vCPUs (AMD EPYC).", "optB88-vdW single point on a slab in our DFT code, with a search for lower electronic states (136 atoms): 341 s on 32 vCPUs (AMD EPYC).", "RPBE single point on a slab in our DFT code, with a search for lower electronic states (136 atoms): 237 s on 32 vCPUs (AMD EPYC).", "rev-vdW-DF2 force constants of an adsorbate by finite differences in our DFT code, 8 runs (136 atoms): 1,392 to 3,316 s each on 16 vCPUs (AMD EPYC, Intel Xeon)."]}